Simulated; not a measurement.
{"material": "amorphous Zn₀.₇Be₀.₃O₀.₆₁N₀.₂₆ on Ge", "family": "amorphous insulators on silicon, germanium and other cubic channels", "design": {"channel": "Ge", "host": "Zn", "guest": "Be", "share": 0.3, "nitrogen": 0.3}, "what": "one periodic stack of amorphous Zn₀.₇Be₀.₃O₀.₆₁N₀.₂₆ and Ge(001), with two interfaces", "formula": "Be30Zn70Ge88N30O71", "method": "A stack is periodic, with two abrupt interfaces on Ge(001), and has no native oxide, interlayer, hydrogen or fixed charge. The insulator has just enough extra anions to take the electrons of the faces' cut bonds. The insulator was melted and quenched between the faces by the learned potential PET-MAD, with every mass set to 25 u, under restraints that keep the channel whole, its back bonds free of anions, the anions apart and the film unpolarised. Then r²SCAN relaxed it for up to about eight steps at one k-point, with the channel's inner planes held, and lined up the two sides by the potentials at their atoms. The insulator's edges are medians over 6 cells of the glass alone, which PET-MAD quenched and r²SCAN relaxed. They are from PBE0 with 1/ε∞ of exact exchange, in one snapshot of PET-MAD's zero-point and 300 K vibrations. The channel's edges are HSE06's at r²SCAN's lattice, with the valence edge raised as spin–orbit coupling raises r²SCAN's. The code is our DFT code, but for the channel's lattice and spin–orbit shift and the glass's ε∞, which are VASP's.", "check_against_measurements": {"summary": "This method failed its check, against internal photoemission from one group on 12 channels and photoemission from seven groups on silicon. Between channels, a change in the insulator's conduction edge over the channel's valence edge was 0.68 eV off (root mean square), where 0.5 was allowed and predicting no change gives 0.70. A change of insulator was 0.69 eV off for electrons, against 0.64, and 0.87 for holes, against 0.92. Without silica, both were about twice as far off as predicting no change. Against internal photoemission, the conduction edges of insulators other than silica lay 0.5 eV too low on silicon, on average, and 0.5 eV too high on germanium. Barriers for holes were 0.7 eV too high on average, and Al₂O₃'s and HfO₂'s on silicon 0.9 to 2.3 eV too high. Nine of the alloy channels weren't compared, SiGe among them. The channel's gap, which the barrier for electrons subtracts, is unchecked, as are the density, the permittivity and the bonds.", "properties": {}}, "caveats": ["The potential feels no long-range field, and it sets where the ions near the interface end up, and so the interface's dipole. Melting eight pairs again in r²SCAN moved their mean barriers by up to 0.7 eV, and the standard errors leave that out.", "A stack has a gap if r²SCAN gives it over 0.3 eV at its one k-point. The others are averaged in, and the mean is unsound if they are the majority.", "By our own rule, a cell is partly crystallised if its cations' strongest Bragg peak is over half a perfect crystal's. Glassy ones have 0.15 to 0.4 of it, and some lie between.", "The hybrid's gaps of these glasses can miss those of real films by about 2 eV either way. Silica's is 9.9 eV against a measured 8.9 (Afanas'ev and Stesmans, 2000)."], "this_stack": {"electron_barrier_ev": null, "hole_barrier_ev": null, "r2scan_gap_at_one_k_point_ev": 0.055}, "mean_of_all_stacks": {"electron_barrier_ev": null, "hole_barrier_ev": null, "percent_with_a_gap": 40.0}, "partly_crystallised": false, "strongest_bragg_peak_of_the_cations": 0.147, "mean_atom_of_the_channel_faces": {"bonds_to_insulator_anions": 1.875, "bonds_to_insulator_cations": 0.25, "bonds_along_the_face": 0.0, "share_with_under_four_bonds": 0.0}, "largest_force_left_ev_angstrom": 0.068, "quench_ps": 15.6, "structure_from_learned_potential": {"lattice_angstrom": [[11.361, 0.0, 0.0], [0.0, 11.361, 0.0], [0.0, 0.0, 35.552]], "sites_fractional": [["Ge", 0.0079, 0.9963, 0.3953], ["Ge", 0.2873, 0.2835, 0.4047], ["Ge", 0.0383, 0.526, 0.3971], ["Ge", 0.233, 0.7349, 0.396], ["Ge", 0.5343, 0.0315, 0.4036], ["Ge", 0.7438, 0.2514, 0.4049], ["Ge", 0.4859, 0.492, 0.3994], ["Ge", 0.7983, 0.7974, 0.4031], ["Ge", 0.1417, 0.3773, 0.3589], ["Ge", 0.3826, 0.1313, 0.363], ["Ge", 0.1293, 0.875, 0.3549], ["Ge", 0.3784, 0.6286, 0.3579], ["Ge", 0.6318, 0.3796, 0.3608], ["Ge", 0.8788, 0.1362, 0.3614], ["Ge", 0.6391, 0.8856, 0.3622], ["Ge", 0.8809, 0.6332, 0.3619], ["Ge", 0.0057, 0.2558, 0.3209], ["Ge", 0.2583, 0.0063, 0.3206], ["Ge", 0.9997, 0.7504, 0.3185], ["Ge", 0.2563, 0.5039, 0.3182], ["Ge", 0.5035, 0.2541, 0.3208], ["Ge", 0.7559, 0.0081, 0.3201], ["Ge", 0.5083, 0.7576, 0.3218], ["Ge", 0.7548, 0.5061, 0.3214], ["Ge", 0.125, 0.125, 0.2796], ["Ge", 0.375, 0.375, 0.2796], ["Ge", 0.125, 0.625, 0.2796], ["Ge", 0.375, 0.875, 0.2796], ["Ge", 0.625, 0.125, 0.2796], ["Ge", 0.875, 0.375, 0.2796], ["Ge", 0.625, 0.625, 0.2796], ["Ge", 0.875, 0.875, 0.2796], ["Ge", 0.0, 0.0, 0.2397], ["Ge", 0.25, 0.25, 0.2397], ["Ge", 0.0, 0.5, 0.2397], ["Ge", 0.25, 0.75, 0.2397], ["Ge", 0.5, 0.0, 0.2397], ["Ge", 0.75, 0.25, 0.2397], ["Ge", 0.5, 0.5, 0.2397], ["Ge", 0.75, 0.75, 0.2397], ["Ge", 0.125, 0.375, 0.1997], ["Ge", 0.375, 0.125, 0.1997], ["Ge", 0.125, 0.875, 0.1997], ["Ge", 0.375, 0.625, 0.1997], ["Ge", 0.625, 0.375, 0.1997], ["Ge", 0.875, 0.125, 0.1997], ["Ge", 0.625, 0.875, 0.1997], ["Ge", 0.875, 0.625, 0.1997], ["Ge", 0.0, 0.25, 0.1598], ["Ge", 0.25, 0.0, 0.1598], ["Ge", 0.0, 0.75, 0.1598], ["Ge", 0.25, 0.5, 0.1598], ["Ge", 0.5, 0.25, 0.1598], ["Ge", 0.75, 0.0, 0.1598], ["Ge", 0.5, 0.75, 0.1598], ["Ge", 0.75, 0.5, 0.1598], ["Ge", 0.125, 0.125, 0.1198], ["Ge", 0.375, 0.375, 0.1198], ["Ge", 0.125, 0.625, 0.1198], ["Ge", 0.375, 0.875, 0.1198], ["Ge", 0.625, 0.125, 0.1198], ["Ge", 0.875, 0.375, 0.1198], ["Ge", 0.625, 0.625, 0.1198], ["Ge", 0.875, 0.875, 0.1198], ["Ge", 0.0044, 0.9977, 0.0779], ["Ge", 0.2564, 0.2452, 0.078], ["Ge", 0.0013, 0.5005, 0.0807], ["Ge", 0.25, 0.7531, 0.0773], ["Ge", 0.5025, 0.0004, 0.0809], ["Ge", 0.7522, 0.2506, 0.0793], ["Ge", 0.5032, 0.4976, 0.0792], ["Ge", 0.7509, 0.7532, 0.0779], ["Ge", 0.1283, 0.3758, 0.0413], ["Ge", 0.3877, 0.1193, 0.0377], ["Ge", 0.1354, 0.8893, 0.0341], ["Ge", 0.3843, 0.6246, 0.0391], ["Ge", 0.6379, 0.3847, 0.0389], ["Ge", 0.8842, 0.1303, 0.0393], ["Ge", 0.6292, 0.889, 0.0386], ["Ge", 0.8872, 0.6325, 0.0403], ["Ge", 0.9895, 0.2743, 0.9999], ["Ge", 0.2941, 0.9854, 0.9901], ["Ge", 0.019, 0.7445, 0.9967], ["Ge", 0.2262, 0.5244, 0.0028], ["Ge", 0.5322, 0.2382, 0.0021], ["Ge", 0.7441, 0.0345, 0.9968], ["Ge", 0.4878, 0.7757, 0.0019], ["Ge", 0.7877, 0.4895, 0.9999], ["O", 0.7738, 0.9167, 0.5833], ["N", 0.3994, 0.8469, 0.8004], ["Zn", 0.2863, 0.9635, 0.8136], ["N", 0.2442, 0.0771, 0.6972], ["Zn", 0.3838, 0.0182, 0.5081], ["Be", 0.2191, 0.2197, 0.7805], ["Zn", 0.0846, 0.3468, 0.4596], ["Be", 0.207, 0.9962, 0.7361], ["Zn", 0.9013, 0.7916, 0.5879], ["Zn", 0.5175, 0.1846, 0.6442], ["Be", 0.0762, 0.5842, 0.714], ["Zn", 0.6115, 0.6089, 0.9285], ["Zn", 0.5503, 0.217, 0.5221], ["Zn", 0.0182, 0.0511, 0.5784], ["Be", 0.9367, 0.8918, 0.8304], ["Zn", 0.2457, 0.7525, 0.9544], ["Be", 0.1941, 0.426, 0.7546], ["Zn", 0.1493, 0.266, 0.6039], ["O", 0.8042, 0.6548, 0.5685], ["O", 0.8757, 0.7221, 0.6388], ["O", 0.2996, 0.8822, 0.7343], ["Zn", 0.1673, 0.5542, 0.865], ["Zn", 0.0532, 0.3303, 0.8225], ["Be", 0.0539, 0.3915, 0.5381], ["O", 0.1617, 0.7514, 0.783], ["Zn", 0.1192, 0.0954, 0.4427], ["Zn", 0.3079, 0.7115, 0.8097], ["O", 0.042, 0.5242, 0.5225], ["O", 0.8481, 0.6147, 0.865], ["Be", 0.4145, 0.8963, 0.7587], ["Zn", 0.0232, 0.7369, 0.904], ["N", 0.6938, 0.2354, 0.7803], ["O", 0.054, 0.384, 0.5812], ["O", 0.4405, 0.8199, 0.8867], ["Be", 0.1835, 0.7973, 0.7395], ["Zn", 0.4776, 0.676, 0.626], ["N", 0.3903, 0.1675, 0.5253], ["Be", 0.6349, 0.3875, 0.6955], ["N", 0.3545, 0.8634, 0.4984], ["Zn", 0.5195, 0.8409, 0.8372], ["N", 0.8904, 0.3846, 0.9805], ["O", 0.884, 0.3752, 0.8788], ["Be", 0.8055, 0.2282, 0.5421], ["O", 0.7522, 0.1842, 0.8933], ["O", 0.208, 0.8703, 0.6326], ["O", 0.5175, 0.7956, 0.5853], ["O", 0.2429, 0.2973, 0.8157], ["N", 0.4219, 0.0713, 0.623], ["Zn", 0.5062, 0.9204, 0.628], ["Zn", 0.5683, 0.1265, 0.8656], ["O", 0.0407, 0.1637, 0.831], ["Zn", 0.1953, 0.8207, 0.5066], ["Be", 0.0152, 0.1569, 0.5131], ["Zn", 0.3554, 0.4459, 0.8104], ["O", 0.4482, 0.2843, 0.9629], ["Zn", 0.9551, 0.902, 0.4756], ["O", 0.7488, 0.5631, 0.9577], ["Be", 0.8641, 0.4527, 0.6789], ["Be", 0.7008, 0.4116, 0.5161], ["N", 0.2796, 0.0467, 0.9414], ["Zn", 0.3119, 0.1994, 0.8537], ["Zn", 0.2746, 0.2678, 0.5005], ["O", 0.034, 0.2334, 0.9529], ["N", 0.7157, 0.7601, 0.7153], ["Zn", 0.6729, 0.7781, 0.5611], ["Be", 0.7608, 0.3117, 0.8739], ["Zn", 0.4177, 0.1473, 0.9272], ["O", 0.0816, 0.5188, 0.755], ["Zn", 0.77, 0.5967, 0.6205], ["Be", 0.099, 0.0451, 0.8551], ["Zn", 0.5727, 0.8659, 0.9209], ["Zn", 0.0187, 0.6238, 0.6469], ["Be", 0.7173, 0.8226, 0.4836], ["Zn", 0.6435, 0.6264, 0.4737], ["Zn", 0.4472, 0.4324, 0.4757], ["O", 0.0777, 0.2826, 0.5117], ["Be", 0.0165, 0.2527, 0.742], ["Zn", 0.2024, 0.2342, 0.6955], ["N", 0.3671, 0.847, 0.9764], ["N", 0.209, 0.2367, 0.447], ["N", 0.8073, 0.3695, 0.5443], ["Zn", 0.7675, 0.3756, 0.7583], ["Zn", 0.8641, 0.5342, 0.5344], ["Zn", 0.7926, 0.7289, 0.9521], ["O", 0.8205, 0.4258, 0.6366], ["Be", 0.693, 0.1006, 0.9279], ["O", 0.6943, 0.1552, 0.5361], ["N", 0.3976, 0.3809, 0.4226], ["O", 0.3185, 0.4329, 0.5118], ["O", 0.0411, 0.8836, 0.5831], ["Zn", 0.2556, 0.0453, 0.6417], ["Be", 0.9562, 0.4677, 0.7678], ["Zn", 0.0545, 0.6146, 0.4705], ["O", 0.3211, 0.8242, 0.4231], ["O", 0.2403, 0.0414, 0.8597], ["O", 0.9188, 0.1387, 0.5438], ["O", 0.0482, 0.7675, 0.4928], ["Zn", 0.4011, 0.65, 0.8826], ["Be", 0.7459, 0.3036, 0.6425], ["O", 0.757, 0.5063, 0.4877], ["N", 0.4143, 0.5262, 0.6073], ["O", 0.1046, 0.6709, 0.6063], ["O", 0.6605, 0.3537, 0.8491], ["O", 0.0545, 0.5513, 0.9052], ["O", 0.1606, 0.2926, 0.7488], ["O", 0.5858, 0.7475, 0.9643], ["O", 0.1873, 0.3718, 0.6644], ["O", 0.089, 0.91, 0.7423], ["Zn", 0.1307, 0.1159, 0.9336], ["Be", 0.0607, 0.3908, 0.6799], ["N", 0.9141, 0.9774, 0.6684], ["O", 0.7664, 0.4105, 0.7052], ["Zn", 0.7731, 0.0252, 0.6291], ["O", 0.0673, 0.9509, 0.8186], ["O", 0.5271, 0.5572, 0.4429], ["Zn", 0.0519, 0.9259, 0.6424], ["Zn", 0.7755, 0.0096, 0.5378], ["O", 0.6895, 0.7675, 0.8331], ["Be", 0.0665, 0.0762, 0.7937], ["N", 0.1011, 0.116, 0.6208], ["O", 0.7277, 0.7531, 0.4448], ["Be", 0.7879, 0.7415, 0.8724], ["Zn", 0.5416, 0.4443, 0.6316], ["O", 0.2089, 0.0825, 0.7776], ["O", 0.1928, 0.7773, 0.9038], ["O", 0.5821, 0.0227, 0.8242], ["Be", 0.1594, 0.7984, 0.5951], ["Be", 0.9314, 0.5084, 0.8679], ["Zn", 0.3801, 0.1585, 0.5792], ["O", 0.6244, 0.5924, 0.6473], ["Zn", 0.8899, 0.3586, 0.5918], ["Zn", 0.8389, 0.155, 0.7882], ["N", 0.6089, 0.3118, 0.6563], ["Zn", 0.4065, 0.7967, 0.5457], ["O", 0.3087, 0.3109, 0.5925], ["O", 0.0084, 0.2701, 0.696], ["N", 0.9273, 0.783, 0.7937], ["Zn", 0.5198, 0.3892, 0.8782], ["O", 0.0257, 0.0467, 0.8948], ["N", 0.9827, 0.4659, 0.4422], ["N", 0.1384, 0.6308, 0.4198], ["O", 0.8009, 0.9161, 0.4957], ["O", 0.0298, 0.4977, 0.8328], ["Zn", 0.8217, 0.7676, 0.7539], ["Zn", 0.9682, 0.0006, 0.7179], ["Zn", 0.8061, 0.833, 0.6737], ["Zn", 0.2809, 0.7828, 0.6737], ["Zn", 0.3995, 0.0525, 0.7099], ["Zn", 0.9667, 0.1547, 0.6555], ["O", 0.0484, 0.0506, 0.4888], ["O", 0.6544, 0.9402, 0.6564], ["O", 0.2372, 0.7549, 0.5581], ["Be", 0.3935, 0.8745, 0.4544], ["N", 0.3294, 0.4688, 0.7536], ["O", 0.7894, 0.0162, 0.9482], ["Be", 0.1274, 0.5441, 0.9417], ["O", 0.5743, 0.377, 0.5084], ["Zn", 0.8246, 0.4082, 0.4491], ["Zn", 0.9183, 0.3583, 0.9295], ["O", 0.5117, 0.391, 0.7917], ["N", 0.1329, 0.638, 0.9776], ["Zn", 0.2916, 0.5992, 0.7275], ["Zn", 0.1282, 0.6172, 0.5571], ["N", 0.4851, 0.5253, 0.9082], ["O", 0.5751, 0.0373, 0.9154], ["O", 0.6367, 0.1418, 0.4187], ["O", 0.8174, 0.1965, 0.628], ["Zn", 0.5982, 0.8841, 0.7065], ["Zn", 0.8937, 0.1229, 0.8681], ["Zn", 0.2985, 0.4424, 0.6341], ["Zn", 0.3677, 0.4491, 0.5613], ["N", 0.4463, 0.2357, 0.8805], ["Zn", 0.0389, 0.6411, 0.7983], ["O", 0.2355, 0.4625, 0.9539], ["O", 0.703, 0.7553, 0.9065], ["O", 0.6309, 0.7548, 0.5091], ["Zn", 0.6429, 0.6129, 0.7032], ["N", 0.3103, 0.579, 0.8417], ["Zn", 0.399, 0.4315, 0.9422], ["O", 0.8383, 0.533, 0.7741], ["O", 0.9053, 0.8379, 0.8722], ["O", 0.9482, 0.3333, 0.7721], ["N", 0.9921, 0.5134, 0.6849], ["O", 0.6472, 0.1514, 0.9779], ["Zn", 0.8054, 0.6436, 0.8134], ["Be", 0.4715, 0.4403, 0.7525], ["N", 0.5149, 0.9886, 0.7401], ["Zn", 0.5951, 0.1001, 0.7713], ["N", 0.9477, 0.7926, 0.953], ["O", 0.981, 0.1172, 0.758], ["Be", 0.6191, 0.3257, 0.8086], ["Zn", 0.2955, 0.9199, 0.9001], ["Zn", 0.9188, 0.9346, 0.9218], ["N", 0.9158, 0.8901, 0.4194], ["O", 0.8539, 0.0172, 0.8248], ["O", 0.4456, 0.7942, 0.6642], ["Be", 0.0605, 0.8527, 0.7841], ["O", 0.5535, 0.4708, 0.7185], ["O", 0.4831, 0.9754, 0.4462], ["N", 0.176, 0.6906, 0.7057], ["Zn", 0.7188, 0.928, 0.826]]}, "structure_after_r2scan": {"lattice_angstrom": [[11.361, 0.0, 0.0], [0.0, 11.361, 0.0], [0.0, 0.0, 35.552]], "sites_fractional": [["Ge", 0.9962, 0.9853, 0.3967], ["Ge", 0.2687, 0.275, 0.4062], ["Ge", 0.0282, 0.5231, 0.3989], ["Ge", 0.225, 0.7267, 0.3981], ["Ge", 0.5243, 0.0239, 0.4068], ["Ge", 0.7345, 0.2416, 0.4068], ["Ge", 0.4712, 0.4819, 0.4016], ["Ge", 0.7856, 0.7884, 0.4041], ["Ge", 0.131, 0.3741, 0.3593], ["Ge", 0.3751, 0.1261, 0.364], ["Ge", 0.1228, 0.8725, 0.3552], ["Ge", 0.372, 0.6231, 0.3583], ["Ge", 0.624, 0.3736, 0.3615], ["Ge", 0.8692, 0.1305, 0.3616], ["Ge", 0.63, 0.8814, 0.3626], ["Ge", 0.8751, 0.6275, 0.361], ["Ge", 0.9991, 0.2501, 0.321], ["Ge", 0.2545, 0.002, 0.3207], ["Ge", 0.9957, 0.7465, 0.3188], ["Ge", 0.2507, 0.4985, 0.3187], ["Ge", 0.498, 0.2494, 0.3214], ["Ge", 0.7507, 0.0024, 0.3204], ["Ge", 0.5027, 0.7525, 0.3217], ["Ge", 0.748, 0.5005, 0.3213], ["Ge", 0.125, 0.125, 0.2796], ["Ge", 0.375, 0.375, 0.2796], ["Ge", 0.125, 0.625, 0.2796], ["Ge", 0.375, 0.875, 0.2796], ["Ge", 0.625, 0.125, 0.2796], ["Ge", 0.875, 0.375, 0.2796], ["Ge", 0.625, 0.625, 0.2796], ["Ge", 0.875, 0.875, 0.2796], ["Ge", 0.0, 0.0, 0.2397], ["Ge", 0.25, 0.25, 0.2397], ["Ge", 0.0, 0.5, 0.2397], ["Ge", 0.25, 0.75, 0.2397], ["Ge", 0.5, 0.0, 0.2397], ["Ge", 0.75, 0.25, 0.2397], ["Ge", 0.5, 0.5, 0.2397], ["Ge", 0.75, 0.75, 0.2397], ["Ge", 0.125, 0.375, 0.1997], ["Ge", 0.375, 0.125, 0.1997], ["Ge", 0.125, 0.875, 0.1997], ["Ge", 0.375, 0.625, 0.1997], ["Ge", 0.625, 0.375, 0.1997], ["Ge", 0.875, 0.125, 0.1997], ["Ge", 0.625, 0.875, 0.1997], ["Ge", 0.875, 0.625, 0.1997], ["Ge", 0.0, 0.25, 0.1598], ["Ge", 0.25, 0.0, 0.1598], ["Ge", 0.0, 0.75, 0.1598], ["Ge", 0.25, 0.5, 0.1598], ["Ge", 0.5, 0.25, 0.1598], ["Ge", 0.75, 0.0, 0.1598], ["Ge", 0.5, 0.75, 0.1598], ["Ge", 0.75, 0.5, 0.1598], ["Ge", 0.125, 0.125, 0.1198], ["Ge", 0.375, 0.375, 0.1198], ["Ge", 0.125, 0.625, 0.1198], ["Ge", 0.375, 0.875, 0.1198], ["Ge", 0.625, 0.125, 0.1198], ["Ge", 0.875, 0.375, 0.1198], ["Ge", 0.625, 0.625, 0.1198], ["Ge", 0.875, 0.875, 0.1198], ["Ge", 0.0011, 0.9987, 0.078], ["Ge", 0.253, 0.2448, 0.079], ["Ge", 0.9996, 0.4984, 0.0809], ["Ge", 0.2474, 0.7528, 0.0781], ["Ge", 0.5004, 0.0006, 0.0815], ["Ge", 0.7515, 0.249, 0.0789], ["Ge", 0.5035, 0.4958, 0.08], ["Ge", 0.7497, 0.7516, 0.0791], ["Ge", 0.1215, 0.3684, 0.0414], ["Ge", 0.3748, 0.112, 0.0391], ["Ge", 0.1232, 0.8793, 0.035], ["Ge", 0.3808, 0.6218, 0.0412], ["Ge", 0.6299, 0.3773, 0.0386], ["Ge", 0.8792, 0.1264, 0.0376], ["Ge", 0.6248, 0.8833, 0.0404], ["Ge", 0.8749, 0.6225, 0.0409], ["Ge", 0.9828, 0.2717, 0.9976], ["Ge", 0.2783, 0.9742, 0.9921], ["Ge", 0.0036, 0.7326, 0.9982], ["Ge", 0.2224, 0.5212, 0.0065], ["Ge", 0.5172, 0.2286, 0.0043], ["Ge", 0.7311, 0.0268, 0.9977], ["Ge", 0.4826, 0.7708, 0.0044], ["Ge", 0.777, 0.4807, 0.9989], ["O", 0.7404, 0.897, 0.5827], ["N", 0.3609, 0.8176, 0.8015], ["Zn", 0.2487, 0.936, 0.8139], ["N", 0.2035, 0.0486, 0.6981], ["Zn", 0.3489, 0.0039, 0.5117], ["Be", 0.1851, 0.1911, 0.7805], ["Zn", 0.0633, 0.3382, 0.4611], ["Be", 0.17, 0.9663, 0.7366], ["Zn", 0.8638, 0.7676, 0.5889], ["Zn", 0.4772, 0.1617, 0.6461], ["Be", 0.039, 0.556, 0.7136], ["Zn", 0.6085, 0.5853, 0.9204], ["Zn", 0.519, 0.2014, 0.5233], ["Zn", 0.9813, 0.0256, 0.578], ["Be", 0.9051, 0.8626, 0.8313], ["Zn", 0.2374, 0.7434, 0.9568], ["Be", 0.1573, 0.3975, 0.7542], ["Zn", 0.1116, 0.2397, 0.6031], ["O", 0.7644, 0.6333, 0.5698], ["O", 0.838, 0.6995, 0.6401], ["O", 0.2607, 0.8519, 0.7351], ["Zn", 0.1286, 0.5191, 0.8663], ["Zn", 0.0187, 0.3024, 0.8205], ["Be", 0.0193, 0.3732, 0.5396], ["O", 0.1221, 0.72, 0.7836], ["Zn", 0.1002, 0.0861, 0.446], ["Zn", 0.2674, 0.6822, 0.8108], ["O", 0.0076, 0.5058, 0.5245], ["O", 0.8006, 0.5829, 0.8626], ["Be", 0.3752, 0.8671, 0.7592], ["Zn", 0.001, 0.7112, 0.9074], ["N", 0.6571, 0.2026, 0.7808], ["O", 0.0163, 0.3606, 0.5826], ["O", 0.4113, 0.7967, 0.8884], ["Be", 0.1462, 0.7666, 0.74], ["Zn", 0.4429, 0.6566, 0.6277], ["N", 0.3579, 0.154, 0.5277], ["Be", 0.597, 0.3633, 0.6965], ["N", 0.3293, 0.8497, 0.4994], ["Zn", 0.4844, 0.8164, 0.837], ["N", 0.8862, 0.3837, 0.9796], ["O", 0.8509, 0.352, 0.8792], ["Be", 0.7737, 0.2066, 0.542], ["O", 0.7276, 0.1543, 0.8925], ["O", 0.1703, 0.8465, 0.6339], ["O", 0.4843, 0.7737, 0.5863], ["O", 0.2059, 0.2697, 0.8161], ["N", 0.3814, 0.049, 0.6247], ["Zn", 0.4693, 0.9004, 0.6268], ["Zn", 0.5324, 0.1002, 0.8649], ["O", 0.0081, 0.1352, 0.832], ["Zn", 0.17, 0.8055, 0.5066], ["Be", 0.9885, 0.1417, 0.5143], ["Zn", 0.317, 0.4215, 0.8112], ["O", 0.4327, 0.2671, 0.9645], ["Zn", 0.935, 0.8899, 0.477], ["O", 0.7302, 0.5519, 0.9577], ["Be", 0.8239, 0.4285, 0.6782], ["Be", 0.6732, 0.3918, 0.5146], ["N", 0.2568, 0.0284, 0.9433], ["Zn", 0.2801, 0.1778, 0.8541], ["Zn", 0.2469, 0.2563, 0.5025], ["O", 0.0308, 0.2323, 0.9513], ["N", 0.6755, 0.7378, 0.7159], ["Zn", 0.6386, 0.7609, 0.561], ["Be", 0.7322, 0.2821, 0.8748], ["Zn", 0.3955, 0.1292, 0.929], ["O", 0.0434, 0.4886, 0.7546], ["Zn", 0.7297, 0.576, 0.6218], ["Be", 0.0695, 0.019, 0.856], ["Zn", 0.5458, 0.8436, 0.9205], ["Zn", 0.9817, 0.5986, 0.6468], ["Be", 0.6964, 0.8109, 0.4825], ["Zn", 0.6236, 0.6134, 0.4744], ["Zn", 0.4187, 0.4225, 0.4775], ["O", 0.0485, 0.2677, 0.5123], ["Be", 0.9804, 0.2232, 0.7424], ["Zn", 0.1638, 0.2058, 0.6948], ["N", 0.3576, 0.8379, 0.9805], ["N", 0.1881, 0.2285, 0.4481], ["N", 0.7769, 0.3481, 0.5435], ["Zn", 0.7291, 0.3426, 0.7578], ["Zn", 0.8307, 0.5157, 0.5364], ["Zn", 0.7573, 0.7259, 0.9564], ["O", 0.7783, 0.4036, 0.6363], ["Be", 0.6743, 0.0701, 0.9241], ["O", 0.6607, 0.1351, 0.5383], ["N", 0.3794, 0.3723, 0.4236], ["O", 0.2882, 0.4217, 0.5132], ["O", 0.0039, 0.8591, 0.5842], ["Zn", 0.2149, 0.0204, 0.6418], ["Be", 0.917, 0.4374, 0.7652], ["Zn", 0.0239, 0.6013, 0.4734], ["O", 0.3107, 0.8242, 0.4227], ["O", 0.21, 0.0177, 0.8608], ["O", 0.8882, 0.1201, 0.5433], ["O", 0.021, 0.7522, 0.4953], ["Zn", 0.3726, 0.6256, 0.8825], ["Be", 0.7045, 0.282, 0.6423], ["O", 0.7321, 0.4889, 0.4876], ["N", 0.3716, 0.5092, 0.6103], ["O", 0.0711, 0.6471, 0.6069], ["O", 0.6324, 0.3216, 0.8491], ["O", 0.0406, 0.5235, 0.9127], ["O", 0.1236, 0.2639, 0.7496], ["O", 0.5783, 0.7401, 0.9666], ["O", 0.1504, 0.3511, 0.6683], ["O", 0.0519, 0.8811, 0.7432], ["Zn", 0.1079, 0.0982, 0.9327], ["Be", 0.0207, 0.3648, 0.6811], ["N", 0.8751, 0.9559, 0.669], ["O", 0.7294, 0.3825, 0.7052], ["Zn", 0.7347, 0.005, 0.6284], ["O", 0.0358, 0.9217, 0.8197], ["O", 0.5, 0.5517, 0.4451], ["Zn", 0.0116, 0.9021, 0.6425], ["Zn", 0.7425, 0.9896, 0.5372], ["O", 0.6531, 0.7429, 0.8336], ["Be", 0.0321, 0.0469, 0.7942], ["N", 0.0616, 0.0917, 0.6213], ["O", 0.7145, 0.7365, 0.4446], ["Be", 0.7615, 0.7162, 0.8716], ["Zn", 0.4969, 0.4227, 0.6338], ["O", 0.1736, 0.0542, 0.7784], ["O", 0.1675, 0.7602, 0.9086], ["O", 0.546, 0.9934, 0.8248], ["Be", 0.1232, 0.7761, 0.5963], ["Be", 0.8744, 0.4734, 0.8591], ["Zn", 0.3447, 0.1424, 0.5812], ["O", 0.5852, 0.5692, 0.6495], ["Zn", 0.852, 0.3346, 0.5924], ["Zn", 0.8023, 0.1216, 0.7879], ["N", 0.5684, 0.2896, 0.6575], ["Zn", 0.3723, 0.7804, 0.5474], ["O", 0.2691, 0.2931, 0.5941], ["O", 0.97, 0.2433, 0.6969], ["N", 0.8891, 0.7581, 0.794], ["Zn", 0.4898, 0.3665, 0.8758], ["O", 0.9992, 0.023, 0.8963], ["N", 0.9667, 0.4619, 0.443], ["N", 0.1261, 0.6279, 0.422], ["O", 0.7769, 0.9088, 0.4932], ["O", 0.9925, 0.471, 0.8339], ["Zn", 0.7845, 0.7511, 0.7534], ["Zn", 0.9341, 0.9738, 0.7179], ["Zn", 0.7642, 0.8132, 0.6736], ["Zn", 0.2442, 0.7601, 0.675], ["Zn", 0.3619, 0.0246, 0.7086], ["Zn", 0.926, 0.1314, 0.6559], ["O", 0.0308, 0.0346, 0.4914], ["O", 0.6165, 0.9193, 0.6555], ["O", 0.2044, 0.7394, 0.5591], ["Be", 0.3792, 0.8671, 0.4564], ["N", 0.2932, 0.4405, 0.7548], ["O", 0.767, 0.996, 0.9492], ["Be", 0.1244, 0.534, 0.946], ["O", 0.5449, 0.3613, 0.5089], ["Zn", 0.8099, 0.3987, 0.4497], ["Zn", 0.924, 0.3787, 0.9269], ["O", 0.475, 0.3614, 0.794], ["N", 0.1244, 0.6301, 0.9819], ["Zn", 0.2566, 0.5678, 0.7261], ["Zn", 0.0977, 0.6018, 0.5569], ["N", 0.4715, 0.5068, 0.9061], ["O", 0.5508, 0.0157, 0.9165], ["O", 0.6265, 0.1349, 0.4211], ["O", 0.778, 0.176, 0.6278], ["Zn", 0.5465, 0.8509, 0.7029], ["Zn", 0.8681, 0.098, 0.8674], ["Zn", 0.2535, 0.4223, 0.6353], ["Zn", 0.3304, 0.4347, 0.5635], ["N", 0.415, 0.2133, 0.8815], ["Zn", 0.9957, 0.6113, 0.7972], ["O", 0.2366, 0.4603, 0.9584], ["O", 0.6819, 0.7374, 0.9065], ["O", 0.6094, 0.7452, 0.508], ["Zn", 0.6077, 0.5874, 0.7049], ["N", 0.2734, 0.5511, 0.8445], ["Zn", 0.393, 0.4142, 0.942], ["O", 0.8013, 0.5012, 0.775], ["O", 0.883, 0.8037, 0.8732], ["O", 0.9118, 0.3041, 0.7725], ["N", 0.9513, 0.4877, 0.6851], ["O", 0.6286, 0.1378, 0.9823], ["Zn", 0.7566, 0.6197, 0.8105], ["Be", 0.4357, 0.4125, 0.7544], ["N", 0.4746, 0.9586, 0.7402], ["Zn", 0.558, 0.0705, 0.7692], ["N", 0.9217, 0.7722, 0.9556], ["O", 0.9464, 0.0881, 0.7592], ["Be", 0.5844, 0.2941, 0.8091], ["Zn", 0.2691, 0.9015, 0.9004], ["Zn", 0.8973, 0.9092, 0.9222], ["N", 0.9066, 0.8755, 0.4204], ["O", 0.8226, 0.9866, 0.8264], ["O", 0.412, 0.7765, 0.6665], ["Be", 0.0237, 0.8238, 0.7843], ["O", 0.5197, 0.445, 0.7214], ["O", 0.4751, 0.964, 0.4488], ["N", 0.139, 0.6618, 0.706], ["Zn", 0.6852, 0.9021, 0.8237]]}, "definitions": "The barrier for holes is the channel's valence edge less the insulator's, and that for electrons is the insulator's conduction edge less the channel's. By our own rule, the glass's valence edge passes over one filled level for every 20 anions, which in oxides usually puts it 0.2 to 0.7 eV under the highest, and with nitrogen can put it further. Its conduction edge passes over up to as many empty levels that are spread over fewer than ten atoms.", "notes_on_the_results": {"why_null": "Most of this design's stacks have no gap, so charge can cross their interfaces and pin the line-up. The mean barriers are left null, as are those of each stack with no gap."}, "run_times": ["r²SCAN and HSE06 on the channel's crystal in our DFT code (8 atoms): 44 s on 16 vCPUs (Intel Xeon).", "melt, quench and vibrations of the glass with PET-MAD, 6 runs (155 atoms): 3,499 to 4,395 s each on 4 vCPUs (AMD EPYC, Intel Xeon).", "r²SCAN relaxation of the glass in our DFT code, 6 runs (155 atoms): 260 to 1,601 s each on 16 vCPUs (AMD EPYC, Intel Xeon).", "levels of the glass in our DFT code, once with HSE06 and twice with dielectric-dependent PBE0, 6 runs (155 atoms): 581 to 1,586 s each on 16 vCPUs (AMD EPYC, Intel Xeon).", "melt and quench of the insulator on the channel with PET-MAD, 10 runs (289 atoms): 755 to 1,729 s each on 16 vCPUs (AMD EPYC, Intel Xeon).", "r²SCAN relaxation of the stack in our DFT code, 10 runs (289 atoms): 362 to 996 s each on 16 vCPUs (AMD EPYC, Intel Xeon)."]}